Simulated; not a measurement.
{"formula": "Au6GaAl", "space_group": "I4/mmm", "property": "relaxed structure and formation energy", "method": {"name": "r²SCAN", "program": "dft", "known_error": "On alloys and other crystals with few anions or none in our tests, it missed measured formation enthalpies by 0.05 eV per atom and volumes by 1.5% on average. Its competing phases and elements may have used any of our builds. Put on one zero, their energies agreed within 0.13 meV per atom in nine of ten, but about one magnetic run in fifty ended in another state."}, "notes": ["The values with spin–orbit coupling rest on a further run, with no atom moved. All the others leave it out.", "The hull is built from a list of measured and predicted phases of these elements, in the same method. Most of those were relaxed by a learned potential and then loosely by DFT, which in a few left the potential's cell as it was.", "In our tests the cohesive energies of 22 transition metals missed by 0.4 eV per atom on average, and a compound carries its elements' errors in proportion.", "The states at the Fermi level are averaged over about 0.1 eV.", "A label such as Au1 counts that element's sites, in the structure's order.", "The formation energy is relative to fcc Au, α-Ga and fcc Al.", "Our list of phases has no other structure of this formula, so none was compared."], "structure": {"cell": {"a": 4.967, "c": 11.201}, "sites": [["Au", "4e", 0, 0, 0.2552], ["Au", "8g", 0, 0.5, 0.1212], ["Ga", "2a", 0, 0, 0], ["Al", "2b", 0, 0, 0.5]], "relaxed_in": "r²SCAN", "before_relaxation": {"source": "a calculated one from the Alexandria database", "space_group": "Fmmm", "cell": {"a": 6.074, "b": 6.822, "c": 13.461}, "sites": [["Au", "8i", 0, 0, 0.2519], ["Au", "16j", 0.25, 0.25, 0.1125], ["Ga", "4a", 0, 0, 0], ["Al", "4b", 0, 0, 0.5]]}}, "values": {"formation_energy_eV_per_atom": -0.112, "energy_above_hull_meV_per_atom": 80, "cohesive_energy_eV_per_atom": 3.48, "band_gap_eV": 0.0, "states_at_fermi_level_per_eV_per_atom": 0.34, "unenhanced_sommerfeld_coefficient_mJ_per_K2_per_mol_of_atoms": 0.81, "density_g_per_cm3": 15.37, "volume_Å3_per_atom": 17.27, "magnetic_order": "none", "formation_energy_with_spin_orbit_eV_per_atom": -0.12, "band_gap_with_spin_orbit_eV": 0.0, "states_at_fermi_level_with_spin_orbit_per_eV_per_atom": 0.35, "dimensions_of_bonding": 3, "is_polar": false, "nearest_neighbours_Å": {"Au–Au": 2.71, "Au–Al": 2.74, "Au–Ga": 2.83}, "neighbours": {"Au1": "1 Al at 2.74 Å, 8 Au (4 at 2.84 and 4 at 2.90 Å) and 1 Ga at 2.86 Å", "Au2": "6 Au at 2.71 to 2.90 Å, 2 Ga at 2.83 Å and 2 Al at 2.83 Å", "Ga": "10 Au (8 at 2.83 and 2 at 2.86 Å)", "Al": "10 Au (2 at 2.74 and 8 at 2.83 Å)"}, "shortest_distances_of_other_pairs_Å": {"Ga–Al": 3.51}, "lowest_mixture_of_other_formulas": [{"formula": "Au4Al", "space_group": "P2_13", "share_of_atoms": 0.625, "formation_energy_eV_per_atom": -0.212, "structure_is_from": "the Materials Project"}, {"formula": "Au3Ga2", "space_group": "Pnma", "share_of_atoms": 0.312, "formation_energy_eV_per_atom": -0.187, "structure_is_from": "Alexandria"}, {"formula": "Au", "share_of_atoms": 0.062}], "energy_above_that_mixture_meV_per_atom": 80}, "notes_on_the_results": {"notes": ["DFT reaches this structure both by itself and after a learned potential has taken the relaxation's first steps. No distortion of lower symmetry was looked for, except any that an order of spins or orbitals brings, so the crystal may be unstable against one.", "The crystal's relaxation began in space group Fmmm with 8 atoms in the primitive cell, and ended within 0.03 Å of the higher symmetry of space group I4/mmm.", "No lower state came from starting with parallel spins."]}, "run_times": {"relaxation_and_ground_state": ["The learned potential PET-MAD, first guess at the structure, which DFT may not use (8 atoms): 13 s on 4 vCPUs (AMD EPYC).", "r²SCAN single point, 6 runs (8 atoms): from 7 s (245 k-points, light settings) to 12 s (600 k-points) on 4 vCPUs (AMD EPYC), summing to 62 s.", "r²SCAN relaxation, 5 runs (8 atoms): from 10 s (288 k-points, 5 steps) to 20 s (256 k-points, 14 steps) on 16 vCPUs, summing to 64 s.", "r²SCAN relaxation (8 atoms, 96 k-points, 9 steps): 22 s on 4 vCPUs (AMD EPYC).", "r²SCAN single point with band energies (8 atoms, 400 k-points, bands at 153 k-points): 21 s on 4 vCPUs (AMD EPYC).", "r²SCAN single point with density of states (8 atoms, 147 k-points, 1,176-point k-mesh for the density of states): 14 s on 4 vCPUs (AMD EPYC).", "r²SCAN+SOC single point with density of states (8 atoms, 147 k-points, 1,176-point k-mesh for the density of states): 18 s on 16 vCPUs (Intel Xeon).", "Together these used 31 vCPU-minutes."]}}